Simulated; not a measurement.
{"formula": "TlAgMoCl6", "space_group": "P2_1", "property": "magnetic ground state among collinear orders", "method": {"name": "r²SCAN+U+rVV10 (U = 2.7 eV on Mo)", "program": "dft", "known_error": "On oxides and halides with a U in our tests, it told rightly whether a magnet has a net moment or is an antiferromagnet in 158 of 184, missed measured ordered moments by 0.3 μB on average, and gave an order to 10 of 11 that really have none. Its competing phases and elements may have used any of our builds. Put on one zero, their energies agreed within 0.13 meV per atom in nine of ten, but about one magnetic run in fifty ended in another state."}, "notes": ["The moments are spins alone, and a site's is that within a sphere whose radius is about 0.4 of its atom's shortest bond. That holds only a third to three quarters of a 4d or 5d ion's spin.", "A label such as Cl4 counts that element's sites, in the structure's order.", "The values with spin–orbit coupling rest on a further run, with no atom moved and the spins started along c. All the others leave it out.", "With a U, an order of the d orbitals can distort a crystal far more than it really does."], "caution": "Some of these results are doubtful; see the notes after them.", "structure": {"cell": {"a": 6.346, "b": 10.852, "c": 6.701, "beta": 90.28}, "sites": [["Tl", "2a", 0.0107, 0, 0.2377], ["Ag", "2a", 0.4539, 0.85, 0.7135], ["Mo", "2a", 0.4088, 0.6783, 0.2061], ["Cl", "2a", 0.1217, 0.7678, 0.0136], ["Cl", "2a", 0.2039, 0.7191, 0.5088], ["Cl", "2a", 0.2322, 0.4749, 0.1838], ["Cl", "2a", 0.2972, 0.0611, 0.6358], ["Cl", "2a", 0.413, 0.1592, 0.1145], ["Cl", "2a", 0.4212, 0.3719, 0.7209]], "relaxed_in": "r²SCAN+U+rVV10 (U = 2.7 eV on Mo)", "starting_structure": "a calculated one from the Alexandria database"}, "values": {"magnetic_order": "ferrimagnetic", "kind_of_order_is_decided_in_this_method": true, "net_moment_μB_per_formula_unit": 2.0, "magnetisation_T": 0.1, "site_moments_μB": {"Ag": -0.29, "Mo": 1.97, "Cl4": -0.08, "Cl3": -0.09, "Cl5": -0.11, "Cl2": -0.1}, "with_spin_orbit": {"sizes_of_spin_moments_μB": {"Ag": 0.29, "Mo": 1.97}, "net_spin_moment_μB_per_formula_unit": 2.0}, "without_it_on_the_same_k_points": {"sizes_of_spin_moments_μB": {"Ag": 0.29, "Mo": 1.97}, "net_spin_moment_μB_per_formula_unit": 2.0}}, "ground_state": {"method": "r²SCAN+U+rVV10", "program": "dft", "energy_above_hull_meV_per_atom": 54}, "notes_on_the_results": {"notes": ["By their coarse meshes of k-points, the list's energies can be several meV off.", "The runs in the list of orders had another structure, spin state or filling of the orbitals than the ground state, so their energies don't measure the coupling of its spins.", "The crystal's relaxation began in space group P312 with 9 atoms in the primitive cell, and didn't keep that symmetry.", "This is the lowest state found from 18 collinear starts. The list's distances and energies, per Mo, are from rougher runs with fewer k-points, on one structure from earlier in the search, far from the final one. With the two compared states relaxed and with the full k-points, the best other state whose large spins aren't parallel lies 4.6 meV per Mo higher. The best other state turns over less often than the simplest orders do, as with two layers up and two down, or unevenly, as with one spin in four. Against parallel spins, the lowest of the simplest lies at +45 meV per Mo in the rougher runs. The list leaves out further states, from +45 up.", "Parallel spins gain 121 meV per Mo by a distortion that changes the crystal's symmetry, to which an opposed order led, and the comparison allows for that.", "The electrons with a U may settle in several states, and this is the lowest that a search found in this cell. The orbitals with a U have less symmetry than the starting structure, and the atoms were free to follow. A run that starts from free atoms' orbitals, with high parallel spins, ends instead in an insulator. That lies 3 meV per atom above the lowest state that a search of the orbitals finds, with both on a starting guess that a learned potential had relaxed and DFT hadn't.", "The gap in r²SCAN+U+rVV10 may be too narrow, but a U on Mo or W can also open a gap in a crystal that is really a metal."]}}